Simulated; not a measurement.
{"title": "SiH₄(g) → SiH₃* + H*, at the two atoms of one dimer (bare Ge and bare Ge) on Si(001)-2×1, with its top layer of Ge", "sort": "dissociative adsorption", "process": "epitaxy on Si from the vapour, or its doping, pretreatment or contamination", "equation": "SiH₄(g) → SiH₃* + H*", "surface": "Si(001)-2×1, with its top layer of Ge: rows of dimers, eight to a cell. It is clean. The site is the two atoms of one dimer (Ge and Ge), which are bare. In the equation, * marks a group on the surface.", "molecules": ["silane"], "series": [{"series": "dissociative adsorption, as the top layers change (reaction: SiH₄(g) → SiH₃* + H*; crystal: Si; face: (001)-2×1; cover of the other sites: none; site: the two atoms of one dimer)", "what_changes": "the top layers", "here": "with its top layer of Ge, at the two atoms of one dimer (bare Ge and bare Ge)"}, {"series": "dissociative adsorption, as the reaction changes (crystal: Si; face: (001)-2×1; cover of the other sites: none; top layers: with its top layer of Ge; at the two atoms of one dimer (bare Ge and bare Ge))", "what_changes": "the reaction", "here": "SiH₄(g) → SiH₃* + H*"}], "method": {"slab": "The slab has 7 atomic layers, and was built at the bulk's r²SCAN+rVV10 lattice constants. Its lowest two layers are held, as is the underside's ending of H. The top's reconstruction and cover were chosen, and weren't tested against others. For this record DFT relaxed all but the 64 held atoms of the slab's 144 (Ge₁₆Si₉₆H₃₂), in a periodic cell of 15.37 by 15.37 Å at 90° (2.36 nm²) that is 25 Å high.", "dft": "Plane-wave PAW DFT in our DFT code, with a cutoff of 510 eV (around which the plane waves fade out), the single k-point (0.25, 0.25), Gaussian smearing of 0.02 eV and a dipole correction. Each gas is one molecule in a box, at the same cutoff. Structures were converged on r²SCAN+rVV10's own forces, to 0.03 eV/Å unless a doubt says otherwise, by our optimiser, in which a learned potential only chooses the next point. Each energy is then a single point with a search for lower electronic states, magnetic ones included. The values in HSE06-D3(BJ), rev-vdW-DF2 and RPBE are such single points on r²SCAN+rVV10's structures, and not those methods' own minima or saddles. RPBE has no dispersion term, so can put a state that dispersion binds, as it does a large adsorbed molecule, far too high.", "search": "Paths were searched with the potential PET-MAD (PET-MAD-S 1.6, learned from r²SCAN without spin), with D3(BJ) added. From 2 choices of reacting atoms it relaxed 202 poses with the bonds half made, tried to climb from 18 of them to saddles, and drove the bonds from 20 other starts, and found 18 paths, repeats included. Some of those tries were on this slab with its other bare atoms of group IV capped by H, since the potential can let them catch the fragments. A saddle from there was only a first guess on the bare slab. 3 of the lowest paths were then tried in DFT. The record gives one that runs downhill from the gas if there is one, and otherwise the lowest, preferring those without side reactions. Each saddle has a negative curvature in DFT, and was followed down on both sides. A lower path, or another reaction altogether, may exist. Any barrier between the gas and the path's start wasn't searched for in DFT.", "zero_point_terms": "They are harmonic, from the vibrations of 11 atoms at and around the reacting bonds, with all the others held. Each is for r²SCAN+rVV10's own states, and needn't suit a method whose value is between others.", "warnings": "The optimiser's points go through the program's interface for dynamics, which can warn of a trajectory's energy whenever the search jumps to an unrelated structure. A real change of electronic state at a given structure shows against its single point, and is then listed as a doubt."}, "known_errors": ["This sort of step missed our check against measurements. Against 3 measured activation energies of hydrides' and HCl's sticking on Si(001) and Ge(001), with zero-point terms added and the lowest of our mechanisms for each, r²SCAN+rVV10 was off by 0.33 eV on average (98% of their mean size), and too low in each. On the same structures the error was 0.26 eV (77%) in HSE06-D3(BJ), 0.21 eV (62%) in rev-vdW-DF2, 0.19 eV (57%) in RPBE. An apparent activation energy of sticking is only a rough measure of the saddle's energy from the gas.", "In 94 random steps of this kind, a second search with two to four times the tries found a path more than 0.1 eV lower, or one with no barrier, in 6, where barriers averaged 1.0 eV. Six slower ones hadn't ended, and neither search can find a mechanism that wasn't among its routes.", "On our structures, mostly of non-metals, VASP's single points repeated 133 of r²SCAN+rVV10's barriers to 0.008 eV on average (1% of their mean size), and 159 reaction energies to 0.012 eV (1%). A finer k-mesh moved such values by under 0.01 eV on average (under 1%), and by 0.17 eV at most.", "Energies are electronic ones, extrapolated to no smearing, with no zero-point, thermal or entropy terms and no spin–orbit coupling. They hold for this slab and coverage, and the slab's size wasn't varied for this case."], "reacting_bonds": {"site_and_mechanism": "SiH₃ goes to a surface Ge atom and H to the other", "bonds_to_form": ["Si145–Ge12", "H146–Ge11"], "bonds_to_break": ["Si145–H146"]}, "outcome": "One saddle was found on the path.", "values": [{"quantity": "barrier", "definition": "The energy of the saddle less that of the adsorbed complex. The path itself starts 0.07 eV above the latter, and no barrier between those two was calculated.", "eV": {"r²SCAN+rVV10": 0.62, "HSE06-D3(BJ)": 0.74, "rev-vdW-DF2": 0.76, "RPBE": 0.62}, "agreement": "The slab's 3 methods with dispersion span 0.14 eV, or 23% of r²SCAN+rVV10's value.", "zero_point_term_to_add_eV": {"r²SCAN+rVV10": -0.03}}, {"quantity": "saddle's energy from the gas", "definition": "The energy of the saddle less that of the reactants apart. It's negative where the saddle lies below the gas's level.", "eV": {"r²SCAN+rVV10": 0.2, "HSE06-D3(BJ)": 0.19, "rev-vdW-DF2": 0.37, "RPBE": 0.75}, "agreement": "The slab's 3 methods with dispersion agree on the sign, and span 0.18 eV, or 90% of r²SCAN+rVV10's value. RPBE, without dispersion, has the same sign as r²SCAN+rVV10.", "zero_point_term_to_add_eV": {"r²SCAN+rVV10": -0.01}}, {"quantity": "reverse barrier", "definition": "The energy of the saddle less that of the path's end.", "eV": {"r²SCAN+rVV10": 1.79, "HSE06-D3(BJ)": 1.86, "rev-vdW-DF2": 1.65, "RPBE": 1.65}, "agreement": "The slab's 3 methods with dispersion span 0.21 eV, or 12% of r²SCAN+rVV10's value.", "zero_point_term_to_add_eV": {"r²SCAN+rVV10": -0.05}}, {"quantity": "largest rise", "definition": "Each method's own largest rise from one state to a later one, between the reactants and the products, among the states that it calculated. In r²SCAN+rVV10 it's from the adsorbed complex to the saddle.", "eV": {"r²SCAN+rVV10": 0.62, "HSE06-D3(BJ)": 0.74, "rev-vdW-DF2": 0.76, "RPBE": 0.75}, "agreement": "The slab's 3 methods with dispersion span 0.14 eV, or 23% of r²SCAN+rVV10's value.", "zero_point_term_to_add_eV": {"r²SCAN+rVV10": -0.03}}, {"quantity": "adsorption energy", "definition": "The energy of the adsorbed complex less that of the reactants apart. It's negative where the gas binds, before it reacts. Only places near the reacting sites were searched.", "eV": {"r²SCAN+rVV10": -0.42, "HSE06-D3(BJ)": -0.55, "rev-vdW-DF2": -0.39, "RPBE": 0.13}, "agreement": "The slab's 3 methods with dispersion agree on the sign, and span 0.16 eV, or 38% of r²SCAN+rVV10's value. RPBE, without dispersion, has the opposite sign to r²SCAN+rVV10.", "zero_point_term_to_add_eV": {"r²SCAN+rVV10": 0.02}}, {"quantity": "reaction energy", "definition": "The energy of the path's end less that of the reactants apart. It's negative where the step releases energy. The product is the minimum in which this path ends, and may not be the lowest.", "eV": {"r²SCAN+rVV10": -1.59, "HSE06-D3(BJ)": -1.67, "rev-vdW-DF2": -1.28, "RPBE": -0.91}, "agreement": "The slab's 3 methods with dispersion agree on the sign, and span 0.39 eV, or 25% of r²SCAN+rVV10's value. RPBE, without dispersion, has the same sign as r²SCAN+rVV10.", "zero_point_term_to_add_eV": {"r²SCAN+rVV10": 0.04}}], "rate_constants": {"about": "log₁₀ of rates in s⁻¹ over one saddle at one site, by harmonic transition-state theory. Each takes its method's energies, and r²SCAN+rVV10's quantum vibrations of the atoms that the zero-point terms cover, with those under 50 cm⁻¹ raised to that. The spread is that of the methods with dispersion. It isn't the whole error, since tunnelling, other paths, anharmonic motion and the other atoms' entropy are left out. None is given where a barrier is too low for the theory, or from a molecule that the method binds by under 3kT. They haven't been checked against measurements, and aren't rates of growth or etching.", "tables": [{"of": "From the gas over the saddle. It's for a free site and an ideal gas at 1 Torr, and holds while adsorbed molecules mostly desorb again. None is given where they would mostly fill the site.", "rates": [{"celsius": 400, "log10_per_second": {"r²SCAN+rVV10": 1.4, "HSE06-D3(BJ)": 1.5, "rev-vdW-DF2": 0.2, "RPBE": -2.7}, "spread_in_decades": 1.3}, {"celsius": 600, "log10_per_second": {"r²SCAN+rVV10": 1.9, "HSE06-D3(BJ)": 1.9, "rev-vdW-DF2": 0.9, "RPBE": -1.3}, "spread_in_decades": 1.0}, {"celsius": 800, "log10_per_second": {"r²SCAN+rVV10": 2.2, "HSE06-D3(BJ)": 2.3, "rev-vdW-DF2": 1.4, "RPBE": -0.3}, "spread_in_decades": 0.9}, {"celsius": 1000, "log10_per_second": {"r²SCAN+rVV10": 2.5, "HSE06-D3(BJ)": 2.5, "rev-vdW-DF2": 1.8, "RPBE": 0.3}, "spread_in_decades": 0.7}]}, {"of": "From the adsorbed complex over the saddle. The molecule can desorb instead, so this doesn't rank gases by how readily they react.", "rates": [{"celsius": 400, "log10_per_second": {"r²SCAN+rVV10": 7.4, "HSE06-D3(BJ)": 6.6, "rev-vdW-DF2": 6.4, "RPBE": null}, "spread_in_decades": 1.0}, {"celsius": 600, "log10_per_second": {"r²SCAN+rVV10": 8.4, "HSE06-D3(BJ)": 7.8, "rev-vdW-DF2": 7.7, "RPBE": null}, "spread_in_decades": 0.7}, {"celsius": 800, "log10_per_second": {"r²SCAN+rVV10": 9.1, "HSE06-D3(BJ)": 8.5, "rev-vdW-DF2": 8.4, "RPBE": null}, "spread_in_decades": 0.7}, {"celsius": 1000, "log10_per_second": {"r²SCAN+rVV10": 9.5, "HSE06-D3(BJ)": 9.1, "rev-vdW-DF2": 9.0, "RPBE": null}, "spread_in_decades": 0.5}]}, {"of": "Backwards from the path's end over the saddle.", "rates": [{"celsius": 400, "log10_per_second": {"r²SCAN+rVV10": -0.2, "HSE06-D3(BJ)": -0.7, "rev-vdW-DF2": 0.8, "RPBE": 0.8}, "spread_in_decades": 1.5}, {"celsius": 600, "log10_per_second": {"r²SCAN+rVV10": 2.8, "HSE06-D3(BJ)": 2.4, "rev-vdW-DF2": 3.6, "RPBE": 3.6}, "spread_in_decades": 1.2}, {"celsius": 800, "log10_per_second": {"r²SCAN+rVV10": 4.7, "HSE06-D3(BJ)": 4.4, "rev-vdW-DF2": 5.4, "RPBE": 5.4}, "spread_in_decades": 1.0}, {"celsius": 1000, "log10_per_second": {"r²SCAN+rVV10": 6.0, "HSE06-D3(BJ)": 5.7, "rev-vdW-DF2": 6.6, "RPBE": 6.6}, "spread_in_decades": 0.9}]}]}, "notes": ["A separate search over sites and conformers found no product of this equation alone that lies more than 0.05 eV below this path's.", "HSE06-D3(BJ)'s values are less sure, since the program warned of the adsorbed complex (dispersion reference change)."], "states": {"about": "All of these are r²SCAN+rVV10's, unless a key names another method. An atom's number is its place in the cell, and a bonded neighbour is any atom within about 1.3 times the sum of the covalent radii, which at a saddle can be a mere contact. Energies count from the surface before the step, with any arriving gas far away. An imaginary wavenumber is from DFT's curvature along a direction that the optimiser's model gave, so its size is a lower limit. Stiff vibrations are the harmonic ones above 1300 cm⁻¹, of the atoms around the reacting bonds alone. Bader's charges are left out where their basins were doubtful, and on a slab with covalent bonds between like atoms, where their signs can mislead. Löwdin's are on another scale, and are too positive by the electrons that their orbitals miss, as their mean shows. A slab's gap and edges are those of the whole thin slab at its k-points, surface states and underside included, so they aren't the material's own. Those points omit Γ, so they can overstate even the slab's gap, and serve only to compare states. Where a molecule has no bound empty level, its LUMO is a state of its box. The dipole is the whole cell's, and is positive where its positive end is on top.", "in_order": [{"state": "the surface before the step", "is": "a minimum", "bonded_neighbours_Å": {"Ge11": "Si23 2.37, Si27 2.37, Ge12 2.52", "Ge12": "Si24 2.45, Si28 2.46, Ge11 2.52"}, "loewdin_charges_e": {"Ge11": 0.19, "Ge12": -0.14, "mean of all atoms": 0.04}, "gap_eV": {"r²SCAN+rVV10": 0.88, "HSE06-D3(BJ)": 1.3}, "band_edges_from_the_vacuum_eV": {"r²SCAN+rVV10": {"highest_filled": -5.35, "lowest_empty": -4.47}, "HSE06-D3(BJ)": {"highest_filled": -5.51, "lowest_empty": -4.21}}, "dipole_e_Å": -0.07}, {"state": "the arriving gas", "is": "a molecule of SiH₄", "lengths_Å": {"Si145–H146": 1.48}, "stiff_vibrations_per_cm": [2237, 2242, 2243, 2244], "bonded_neighbours_Å": {"Si145": "H148 1.48, H147 1.48, H146 1.48, H149 1.48", "H146": "Si145 1.48"}, "loewdin_charges_e": {"Si145": 0.56, "H146": -0.08, "mean of all atoms": 0.05}, "homo_lumo_gap_eV": {"r²SCAN+rVV10": 8.81, "HSE06-D3(BJ)": 9.0}}, {"state": "the adsorbed complex", "is": "a minimum off the path, the lowest that was found with the gas whole, which may lie at another site", "energy_eV": -0.42, "lengths_Å": {"Si145–H146": 1.52, "H146–Ge12": 2.04, "Si145–Ge12": 3.25}, "stiff_vibrations_per_cm": [1946, 2229, 2248, 2254], "bonded_neighbours_Å": {"Ge12": "Si28 2.38, Si24 2.38, Ge11 2.55", "Si145": "H149 1.48, H148 1.48, H147 1.48, H146 1.52", "H146": "Si145 1.52"}, "loewdin_charges_e": {"Ge12": 0.16, "Si145": 0.62, "H146": -0.08, "mean of all atoms": 0.04}, "gap_eV": {"r²SCAN+rVV10": 0.94, "HSE06-D3(BJ)": 1.35}, "dipole_e_Å": 0.14}, {"state": "the path's start", "is": "a minimum", "energy_eV": -0.35, "lengths_Å": {"Si145–Ge12": 3.84, "H146–Ge11": 1.98, "Si145–H146": 1.53}}, {"state": "the saddle", "is": "a saddle", "energy_eV": 0.2, "lengths_Å": {"Si145–Ge12": 2.72, "H146–Ge11": 1.67, "Si145–H146": 1.78}, "angles_deg": {"H146–Si145–Ge12": 80, "Si145–H146–Ge11": 122}, "imaginary_wavenumber_per_cm": 264, "stiff_vibrations_per_cm": [1590, 2130, 2185, 2226], "bonded_neighbours_Å": {"Ge11": "H146 1.67, Si23 2.38, Si27 2.38, Ge12 2.52", "Ge12": "Si24 2.41, Si28 2.41, Si145 2.72, Ge11 2.52", "Si145": "H148 1.48, H147 1.48, H149 1.50, H146 1.78, Ge12 2.72", "H146": "Ge11 1.67, Si145 1.78"}, "loewdin_charges_e": {"Ge11": 0.1, "Ge12": -0.19, "Si145": 0.6, "H146": -0.05, "mean of all atoms": 0.04}, "gap_eV": {"r²SCAN+rVV10": 0.92, "HSE06-D3(BJ)": 1.29}, "dipole_e_Å": 0.03}, {"state": "the path's end", "is": "a minimum", "energy_eV": -1.59, "lengths_Å": {"Si145–Ge12": 2.37, "H146–Ge11": 1.54, "Si145–H146": 4.18}, "stiff_vibrations_per_cm": [2054, 2180, 2209, 2218], "bonded_neighbours_Å": {"Ge11": "H146 1.54, Si27 2.39, Si23 2.39, Ge12 2.50", "Ge12": "Si145 2.37, Si28 2.39, Si24 2.39, Ge11 2.50", "Si145": "H148 1.48, H149 1.48, H147 1.49, Ge12 2.37", "H146": "Ge11 1.54"}, "loewdin_charges_e": {"Ge11": 0.06, "Ge12": -0.06, "Si145": 0.45, "H146": -0.01, "mean of all atoms": 0.04}, "gap_eV": {"r²SCAN+rVV10": 0.91, "HSE06-D3(BJ)": 1.32}, "dipole_e_Å": -0.01}]}, "structures": {"about": "Positions in Å of the reacting groups and the atoms that hold them, with the vacuum along +z. The slab is periodic in its plane, so two bonded atoms may be printed a cell apart. The minima and saddles are r²SCAN+rVV10's.", "the path's start": "Ge11 8.57 7.69 14.66; Ge12 11.00 7.69 15.41; Si23 7.77 5.63 13.77; Si24 11.45 5.90 13.79; Si27 7.77 9.74 13.77; Si28 11.45 9.48 13.79; Si145 8.00 7.67 17.81; H146 7.54 7.68 16.36; H147 8.79 6.44 18.02; H148 8.78 8.90 18.04; H149 6.74 7.66 18.59", "the saddle": "Ge11 8.42 7.69 14.73; Ge12 10.89 7.69 15.19; Si23 7.77 5.61 13.77; Si24 11.45 5.83 13.77; Si27 7.77 9.77 13.77; Si28 11.45 9.55 13.77; Si145 9.52 7.59 17.53; H146 8.17 7.68 16.38; H147 10.27 6.34 17.82; H148 10.15 8.87 17.93; H149 8.31 7.47 18.41", "the path's end": "Ge11 8.30 7.69 14.99; Ge12 10.80 7.69 15.05; Si23 7.79 5.68 13.80; Si24 11.44 5.80 13.72; Si27 7.79 9.69 13.80; Si28 11.44 9.57 13.73; Si145 11.93 7.67 17.13; H146 7.80 7.69 16.45; H147 13.39 7.63 16.86; H148 11.62 8.90 17.90; H149 11.54 6.47 17.91"}, "run_times": ["relaxations with the learned potential PET-MAD and D3(BJ) (144 atoms): 23 s on 8 vCPUs (Intel Xeon).", "r²SCAN+rVV10 relaxation in our DFT code, with the learned potential PET-MAD choosing the steps, 9 runs (144 to 149 atoms): 36 to 130 s each on 16 vCPUs (AMD EPYC, Intel Xeon).", "r²SCAN+rVV10 single point in our DFT code, with a search for lower electronic states, 12 runs (144 to 149 atoms): 71 to 242 s each on 16 vCPUs (AMD EPYC, AMD EPYC 9755).", "search for the step's paths with the learned potential PET-MAD and D3(BJ), 2 runs (149 to 163 atoms): 943 to 1,261 s each on 16 vCPUs (Intel Xeon).", "r²SCAN+rVV10 relaxation of a molecule in our DFT code, with the learned potential PET-MAD choosing the steps (5 atoms): 19 s on 8 vCPUs (AMD EPYC).", "r²SCAN+rVV10 single point of a molecule in our DFT code, with a search for lower electronic states (5 atoms): 20 s on 8 vCPUs (AMD EPYC).", "r²SCAN+rVV10 search for saddles and their ends in our DFT code, with the learned potential PET-MAD choosing the steps (149 atoms): 950 s on 16 vCPUs (AMD EPYC).", "search for the lowest product with the learned potential PET-MAD and D3(BJ) (149 atoms): 210 s on 16 vCPUs (Intel Xeon).", "rev-vdW-DF2 single point of a molecule in our DFT code, with a search for lower electronic states (5 atoms): 10 s on 8 vCPUs (AMD EPYC).", "RPBE single point of a molecule in our DFT code, with a search for lower electronic states (5 atoms): 6 s on 8 vCPUs (AMD EPYC).", "HSE06-D3(BJ) single point of a molecule in our DFT code, with a search for lower electronic states (5 atoms): 15 s on 8 vCPUs (AMD EPYC).", "rev-vdW-DF2 single point in our DFT code, with a search for lower electronic states (144 atoms): 67 s on 16 vCPUs (AMD EPYC).", "RPBE single point in our DFT code, with a search for lower electronic states (144 atoms): 51 s on 16 vCPUs (AMD EPYC).", "HSE06-D3(BJ) single point in our DFT code, with a search for lower electronic states (144 atoms): 26 s on one H200.", "rev-vdW-DF2 single points on 3 structures in our DFT code, with a search for lower electronic states (149 atoms): 562 s on 16 vCPUs (AMD EPYC 9755).", "RPBE single points on 3 structures in our DFT code, with a search for lower electronic states (149 atoms): 291 s on 16 vCPUs (Intel Xeon 6975P-C).", "HSE06-D3(BJ) single points on 3 structures in our DFT code, with a search for lower electronic states (149 atoms): 79 s on one H100.", "r²SCAN+rVV10 force constants by finite differences in our DFT code, 4 runs (144 to 149 atoms): 358 to 2,076 s each on 16 vCPUs (AMD EPYC, AMD EPYC 9755).", "r²SCAN+rVV10 force constants by finite differences in our DFT code (5 atoms): 48 s on 8 vCPUs (AMD EPYC)."]}